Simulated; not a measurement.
{"formula": "LiSr2(CN2)Br3", "space_group": "Fd-3m", "property": "point defect", "of": {"defect": "Br vacancy"}, "method": {"name": "HSE06 supercell at one k-point, with the atoms held where r²SCAN left them after a search in PBEsol, and corrected for its size", "program": "VASP 6.6.1, with our DFT code for the band gap and the permittivities, and pydefect 0.10.1 for the correction", "known_error": "Seven anion vacancies' levels were 0.5 eV from measured ones on average."}, "notes": ["Charges from +1 to −1 were calculated, in a supercell of 72 atoms whose images lie 10.3 Å apart. There, at one mean-value k-point, away from Γ, VASP relaxed seven defect structures with PBEsol, and then, with r²SCAN, the best at each charge that the defect held. A relaxation stops, often at its first step in the second functional, once it is predicted to gain under 4 meV more in the first or 8 meV in the second, and that gain is counted. One that runs out of steps may have up to 50 meV left. The size correction (after Kumagai and Oba) uses a static permittivity of 12.5.", "The remaining notes are on the crystal's structure and ground state.", "The gap in r²SCAN is typically 20 to 30% too narrow, by our tests."], "caution": "Some of these results are doubtful; see the notes after them.", "structure": {"origin_choice": 2, "cell": {"a": 14.632}, "sites": [["Li", "16c", 0, 0, 0], ["Sr", "32e", 0.2783, 0.2783, 0.2783], ["C", "16d", 0.5, 0.5, 0.5], ["N", "32e", 0.4517, 0.4517, 0.4517], ["Br", "48f", 0.3211, 0.125, 0.125]], "relaxed_in": "r²SCAN", "starting_structure": "a calculated one from the Materials Project"}, "values": {"host_band_gap_eV": 5.22, "stable_charges": [1, 0, -1], "transition_levels": [{"charges": "+1/0", "above_valence_band_eV": 4.07, "below_conduction_band_eV": 1.16}, {"charges": "0/-1", "above_valence_band_eV": 4.45, "below_conduction_band_eV": 0.78}]}, "ground_state": {"method": "r²SCAN", "program": "our DFT code", "energy_above_hull_meV_per_atom": 0, "magnetic_order": "none"}, "notes_on_the_results": {"notes": ["VASP then ran HSE06 on three of the defect's structures and on the perfect cell, with the atoms held. Those are the states that were stable in r²SCAN or might become so, and the hybrid hasn't tested any other charge. The valence-band top is the perfect cell's highest level, moved by r²SCAN's step from its k-point to the true top, and the gap of 5.2 eV is HSE06's by our DFT code.", "As the Fermi level rises through the gap, the defect's charge goes from +1 to 0, then −1. (+1/0) lies 4.07 eV above the valence-band top and 1.16 eV below the conduction-band bottom. (0/−1) lies 4.45 eV above the valence-band top and 0.78 eV below the conduction-band bottom.", "Counting from the valence-band top, the study from r²SCAN's energies, in the same gap, has (+1/0) at 4.01 eV; (0/−1) at 4.55 eV.", "At a charge of +1, its 2 nearest Li (at first 2.79 Å away) move about 0.35 Å outwards, and its 2 nearest Sr (at first 3.23 Å away) move about 0.1 Å outwards. At a charge of 0, with one unpaired electron, its 2 nearest Li (at first 2.79 Å away) move about 0.05 Å outwards, and its 2 nearest Sr (at first 3.23 Å away) move about 0.05 Å inwards. At a charge of −1, its 2 nearest Li (at first 2.79 Å away) move about 0.8 Å inwards, and its 2 nearest Sr (at first 3.23 Å away) move about 0.05 Å inwards.", "In the study in r²SCAN, the last electron at a charge of −1 is bound hardly more deeply, if at all, than one that traps itself in the perfect crystal, which gains 0.58 eV with its self-interaction avoided. So it may belong or pass to the host, and that charge may not be stable. HSE06 often makes so wide a gap too narrow, by a few tenths of an eV or, in the widest, by over 2 eV, so levels may lie further from one edge or both than is given, and one just inside the true gap may be missed."]}, "run_times": {"this_property": ["Our DFT code, r²SCAN single point (36 atoms, 16 k-points): 15 s on 4 vCPUs (Intel Xeon).", "Our DFT code, HSE06 single point (36 atoms, 2×2×2 k-mesh): 86 s on 16 vCPUs (Intel Xeon).", "Our DFT code, r²SCAN single point with band energies (36 atoms, 3×3×3 k-mesh, bands at 4 k-points): 48 s on 4 vCPUs (Intel Xeon).", "Our DFT code, r²SCAN DFPT Γ-point phonons, permittivity and Born charges with their ground state (36 atoms, 16 k-points, further k-points of its own for the field's response): 2.1 min on 16 vCPUs (Intel Xeon).", "pydefect, finite-size charge corrections, 8 runs: 2 to 3 s each on 4 vCPUs (AMD EPYC), summing to 18 s.", "Its runs, timed or not, include those on the perfect crystal, and the semilocal search for the defect's structures."]}}